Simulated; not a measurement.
{"title": "First ligand exchange, on hydroxylated monoclinic HfO₂(001), with 7.6 bridging OH per nm²: Ta(NtBu)(NEt₂)₃ binds at O–H and loses NEt₂ as HNEt₂", "sort": "first ligand exchange", "process": "Steps of this sort occur in a precursor's half-cycle of atomic layer deposition. These molecules and this surface are one of many combinations that were calculated for comparison, and need not be a working process.", "equation": "O–H* + Ta(NtBu)(NEt₂)₃ → O–Ta(NtBu)(NEt₂)₂* + HNEt₂", "notation": "A star marks what is bound to the surface. NtBu is tert-butylimido and NEt₂ is diethylamido.", "surface": "hydroxylated monoclinic HfO₂(001), with 7.6 bridging OH per nm²", "molecules": ["Ta(NtBu)(NEt₂)₃, (tert-butylimido)tris(diethylamido)tantalum (TBTDET)", "HNEt₂, diethylamine"], "series": [{"series": "on several surfaces: Ta(NtBu)(NEt₂)₃ binds at X–H and loses NEt₂ as HNEt₂", "what_changes": "the surface", "here": "hydroxylated monoclinic HfO₂(001), with 7.6 bridging OH per nm²"}, {"series": "on hydroxylated monoclinic HfO₂(001), with 7.6 bridging OH per nm²: Ta(NtBu)(NEt₂)₃ loses one NEt₂ after another, the first as it arrives from the gas", "what_changes": "the number of ligands already lost", "here": 0}], "method": {"slab": "The slab was cut from the bulk crystal, with 4 trilayers, of which the lowest is held. Water was split on it, at places that were sought with the learned potential PET-MAD and ranked in r²SCAN+rVV10. Its back has the same ending, which is held too. The cell has r²SCAN+rVV10's own lattice constants. For this record DFT relaxed all but the 36 held atoms of the slab's 120 (Hf₃₂H₁₆O₇₂), in a periodic cell of 10.18 by 10.37 Å at 90° (1.06 nm²) that is 32.5 Å high.", "dft": "Plane-wave PAW DFT in our DFT code, with a cutoff of 540 eV (around which the plane waves fade out), the Γ point alone, Gaussian smearing of 0.01 eV and a dipole correction. Each gas is one molecule in a box, at the same cutoff. Structures were converged on r²SCAN+rVV10's own forces, to 0.03 eV/Å unless a doubt says otherwise, by our optimiser, in which a learned potential only chooses the next point. Each energy is then a single point with a search for lower electronic states, magnetic ones included. The values in HSE06-D3(BJ), rev-vdW-DF2, RPBE and ωB97M-V are such single points on r²SCAN+rVV10's structures, and not those methods' own minima or saddles. RPBE has no dispersion term, so can put a state that dispersion binds, as it does a large adsorbed molecule, far too high.", "search": "Paths were searched with the potential PET-MAD (PET-MAD-S 1.6, learned from r²SCAN without spin), with D3(BJ) added. From 28 choices of reacting atoms it relaxed 224 poses with the bonds half made, tried to climb from 33 of them to saddles, and drove the bonds from 20 other starts, and found 34 paths, repeats included. The choices were of these sorts: at an OH bonded to two Hf, with that group's own hydrogen; at an OH bonded to two Hf, with the proton of a neighbour, an OH bonded to two Hf; at an O atom bonded to two Hf, with the proton of a neighbour, an OH bonded to two Hf; at an OH bonded to two Hf, with that group's own hydrogen, from a start that also touches an OH bonded to two Hf; at an OH bonded to two Hf, with that group's own hydrogen, from a start that also touches an O atom bonded to two Hf. A second learned potential made 187 further searches for saddles and relaxed 200 poses of the adsorbed gas. 6 of the lowest paths were then tried in DFT. The record gives one that runs downhill from the gas if there is one, and otherwise the lowest, preferring those without side reactions. Each saddle has a negative curvature in DFT, and was followed down on both sides. A lower path, or another reaction altogether, may exist. Any barrier between the gas and the path's start wasn't searched for in DFT.", "zero_point_terms": "They are harmonic, from the vibrations of 18 atoms at and around the reacting bonds, with all the others held. Each is for r²SCAN+rVV10's own states, and needn't suit a method whose value is between others. None is given for a value whose free molecule isn't wholly among those atoms.", "warnings": "The optimiser's points go through the program's interface for dynamics, which can warn of a trajectory's energy whenever the search jumps to an unrelated structure. A real change of electronic state at a given structure shows against its single point, and is then listed as a doubt."}, "known_errors": ["This sort of step missed our check against measurements. Against 4 measured apparent activation energies, of silanes with silica's OH and of water with Al–CH₃, with zero-point terms added, r²SCAN+rVV10 was off by 0.27 eV on average (31% of their mean size), and too low in 2. On the same structures the error was 0.26 eV (30%) in HSE06-D3(BJ), 0.28 eV (33%) in rev-vdW-DF2, 0.48 eV (56%) in RPBE. Of 5 differences over 0.3 eV between those cases, r²SCAN+rVV10 had the right sign in 3, and was off by 0.45 eV (55%) on average. One reference was measured in supercritical CO₂, and one is our slope through two measured rates. No barrier of a metal precursor, or on a nitride, was checked. As a rough test of energies, one molecule's ligand exchanges in r²SCAN+rVV10 released this share of a whole cycle's measured heat, which includes the film's condensation: 72% for Al₂O₃.", "In 97 random steps of this kind, searched with one potential, a second search with twice the tries found a path more than 0.1 eV lower, or one with no barrier, in 16, where barriers averaged 0.9 eV. Three slower ones hadn't ended, and neither search can find a mechanism that wasn't among its routes.", "On our structures, mostly of non-metals, VASP's single points repeated 133 of r²SCAN+rVV10's barriers to 0.008 eV on average (1% of their mean size), and 159 reaction energies to 0.012 eV (1%). A finer k-mesh moved such values by under 0.01 eV on average (under 1%), and by 0.17 eV at most.", "Energies are electronic ones, extrapolated to no smearing, with no zero-point, thermal or entropy terms and no spin–orbit coupling. They hold for this slab and coverage, and the slab's size wasn't varied for this case."], "doubts": ["Some of these results are doubtful; see the notes after them."], "reacting_bonds": {"site_and_mechanism": "at an OH bonded to two Hf, with the proton of a neighbour, an OH bonded to two Hf", "bonds_to_form": ["H110–N138", "Ta121–O113"], "bonds_to_break": ["O103–H110"], "bonds_free_to_break_or_stay": ["Ta121–N138"]}, "outcome": "One saddle was found on the path. The path's largest rise is from the path's end to the products apart.", "values": [{"quantity": "barrier"}, {"quantity": "saddle's energy from the gas", "definition": "The energy of the saddle less that of the reactants apart. It's negative where the saddle lies below the gas's level.", "eV": {"r²SCAN+rVV10": -1.23, "HSE06-D3(BJ)": -1.38, "rev-vdW-DF2": -0.83, "RPBE": 2.4, "ωB97M-V": -1.38}, "agreement": "The slab's 4 methods with dispersion agree on the sign, and span 0.55 eV, or 45% of r²SCAN+rVV10's value. RPBE, without dispersion, has the opposite sign to r²SCAN+rVV10."}, {"quantity": "reverse barrier"}, {"quantity": "largest rise", "definition": "Each method's own largest rise from one state to a later one, between the reactants and the products, among the states that it calculated. In r²SCAN+rVV10 it's from the path's end to the products apart.", "eV": {"r²SCAN+rVV10": 1.09, "HSE06-D3(BJ)": 0.96, "rev-vdW-DF2": 0.87, "RPBE": 2.4, "ωB97M-V": 1.3}, "agreement": "The slab's 4 methods with dispersion span 0.43 eV, or 39% of r²SCAN+rVV10's value."}, {"quantity": "adsorption energy", "definition": "The energy of the adsorbed complex less that of the reactants apart. It's negative where the gas binds, before it reacts. Only places near the reacting sites were searched.", "eV": {"r²SCAN+rVV10": -1.7, "HSE06-D3(BJ)": -1.9, "rev-vdW-DF2": -1.4, "RPBE": 1.09, "ωB97M-V": -1.81}, "agreement": "The slab's 4 methods with dispersion agree on the sign, and span 0.50 eV, or 29% of r²SCAN+rVV10's value. RPBE, without dispersion, has the opposite sign to r²SCAN+rVV10."}, {"quantity": "reaction energy", "definition": "The energy of the products apart less that of the reactants apart. It's negative where the step releases energy. The surface after was relaxed from this path's end, and may not be in its lowest form.", "eV": {"r²SCAN+rVV10": -0.79, "HSE06-D3(BJ)": -1.08, "rev-vdW-DF2": -0.63, "RPBE": 0.54, "ωB97M-V": -0.82}, "agreement": "The slab's 4 methods with dispersion agree on the sign, and span 0.45 eV, or 57% of r²SCAN+rVV10's value. RPBE, without dispersion, has the opposite sign to r²SCAN+rVV10."}, {"quantity": "reaction energy to the lowest product found", "definition": "The same equation's energy, to the lowest product of a separate search over sites and conformers, which a learned potential proposed and DFT relaxed. No path to that product was calculated. This case's series take this value. Its route or site, before it relaxed: at an OH bonded to two Hf, with that group's own hydrogen. In it O101 is bonded to Hf95, Hf99 and Ta121; Ta121 is bonded to N126, N138, N168, O101, O116 and O105.", "eV": {"r²SCAN+rVV10": -2.61, "HSE06-D3(BJ)": -2.8, "rev-vdW-DF2": -2.11, "RPBE": 0.42, "ωB97M-V": -2.9}, "agreement": "The slab's 4 methods with dispersion agree on the sign, and span 0.79 eV, or 30% of r²SCAN+rVV10's value. RPBE, without dispersion, has the opposite sign to r²SCAN+rVV10."}, {"quantity": "reaction energy before anything leaves", "definition": "The energy of the path's end less that of the reactants apart.", "eV": {"r²SCAN+rVV10": -1.88, "HSE06-D3(BJ)": -2.04, "rev-vdW-DF2": -1.5, "RPBE": 1.54, "ωB97M-V": -2.12}, "agreement": "The slab's 4 methods with dispersion agree on the sign, and span 0.62 eV, or 33% of r²SCAN+rVV10's value. RPBE, without dispersion, has the opposite sign to r²SCAN+rVV10."}, {"quantity": "desorption energy of what leaves", "definition": "The energy of the products apart less that of the path's end. It includes the surface's relaxation afterwards, and no barrier to it was searched for.", "eV": {"r²SCAN+rVV10": 1.09, "HSE06-D3(BJ)": 0.96, "rev-vdW-DF2": 0.87, "RPBE": -1.0, "ωB97M-V": 1.3}, "agreement": "The slab's 4 methods with dispersion agree on the sign, and span 0.43 eV, or 39% of r²SCAN+rVV10's value. RPBE, without dispersion, has the opposite sign to r²SCAN+rVV10."}], "notes": ["No rate is given, since the barrier or the vibrations that were calculated don't support one."], "states": {"about": "All of these are r²SCAN+rVV10's, unless a key names another method. An atom's number is its place in the cell, and a bonded neighbour is any atom within about 1.3 times the sum of the covalent radii, which at a saddle can be a mere contact. Energies count from the surface before the step, with any arriving gas far away. An imaginary wavenumber is from DFT's curvature along a direction that the optimiser's model gave, so its size is a lower limit. Stiff vibrations are the harmonic ones above 1300 cm⁻¹, of the atoms around the reacting bonds alone. A slab's gap and edges are those of the whole thin slab at its k-points, surface states and underside included, so they aren't the material's own. Where a molecule has no bound empty level, its LUMO is a state of its box. The dipole is the whole cell's, and is positive where its positive end is on top.", "in_order": [{"state": "the surface before the step", "is": "a minimum", "lengths_Å": {"O103–H110": 0.98}, "stiff_vibrations_per_cm": [3485, 3849], "bonded_neighbours_Å": {"O103": "H110 0.98, Hf98 2.15, Hf93 2.18", "H110": "O103 0.98", "O113": "H118 0.96, Hf97 2.13, Hf93 2.20"}, "bader_charges_e": {"O103": -1.33, "H110": 0.62, "O113": -1.29}, "gap_eV": {"r²SCAN+rVV10": 4.83, "HSE06-D3(BJ)": 5.98}, "band_edges_from_the_vacuum_eV": {"r²SCAN+rVV10": {"highest_filled": -7.09, "lowest_empty": -2.26}, "HSE06-D3(BJ)": {"highest_filled": -7.83, "lowest_empty": -1.85}}, "dipole_e_Å": -0.01}, {"state": "the arriving gas", "is": "a molecule of TaC₁₆H₃₉N₄", "lengths_Å": {"Ta121–N138": 1.98}, "bonded_neighbours_Å": {"Ta121": "N126 1.78, N138 1.98, N153 2.00, N168 2.02", "N138": "C137 1.46, C139 1.46, Ta121 1.98"}, "bader_charges_e": {"Ta121": 2.5, "N138": -1.24}, "homo_lumo_gap_eV": {"r²SCAN+rVV10": 4.31, "HSE06-D3(BJ)": 4.84}}, {"state": "the adsorbed complex", "is": "a minimum off the path, the lowest that was found with the gas whole, which may lie at another site", "energy_eV": -1.7, "lengths_Å": {"Ta121–N138": 1.98, "N168–H118": 1.8, "H177–Hf100": 2.73}, "bonded_neighbours_Å": {"Hf100": "O105 1.97, O89 2.06, O87 2.06, O116 2.14, O104 2.16, O82 2.21", "H118": "O113 1.00", "Ta121": "N126 1.78, N138 1.98, N153 1.99, N168 2.07", "N138": "C139 1.46, C137 1.46, Ta121 1.98", "N168": "C169 1.47, C167 1.47, Ta121 2.07", "H177": "C169 1.11"}, "bader_charges_e": {"Hf100": 2.69, "H118": 0.62, "Ta121": 2.49, "N138": -1.23, "N168": -1.24, "H177": -0.07, "sum over the atoms from the gas": 0.06}, "gap_eV": {"r²SCAN+rVV10": 3.29, "HSE06-D3(BJ)": 4.24}, "dipole_e_Å": 0.22}, {"state": "the path's start", "is": "a minimum", "energy_eV": -1.49, "lengths_Å": {"H110–N138": 3.09, "Ta121–O113": 3.79, "O103–H110": 0.98, "Ta121–N138": 2.02}}, {"state": "the saddle", "is": "a saddle", "energy_eV": -1.23, "lengths_Å": {"H110–N138": 1.54, "Ta121–O113": 2.65, "O103–H110": 1.08, "Ta121–N138": 2.14}, "angles_deg": {"O103–H110–N138": 167, "Ta121–N138–H110": 112, "N138–Ta121–O113": 75}, "imaginary_wavenumber_per_cm": 78, "bonded_neighbours_Å": {"O103": "H110 1.08, Hf93 2.10, Hf98 2.14", "H110": "O103 1.08", "O113": "H118 0.97, Hf97 2.19, Hf93 2.36", "Ta121": "N126 1.78, N168 2.00, N153 2.02, N138 2.14", "N138": "C137 1.47, C139 1.47, Ta121 2.14"}, "bader_charges_e": {"O103": -1.33, "H110": 0.59, "O113": -1.3, "Ta121": 2.54, "N138": -1.22}, "gap_eV": {"r²SCAN+rVV10": 3.03, "HSE06-D3(BJ)": 3.97}, "dipole_e_Å": 0.39}, {"state": "the path's end", "is": "a minimum", "energy_eV": -1.88, "lengths_Å": {"H110–N138": 1.03, "Ta121–O113": 2.22, "O103–H110": 2.09, "Ta121–N138": 2.3}, "bonded_neighbours_Å": {"O103": "Hf93 1.97, Hf98 2.05", "H110": "N138 1.03", "O113": "H118 0.98, Hf97 2.19, Ta121 2.22", "Ta121": "N126 1.77, N153 2.01, N168 2.03, N138 2.30, O113 2.22", "N138": "H110 1.03, C139 1.48, C137 1.49, Ta121 2.30"}, "bader_charges_e": {"O103": -1.32, "H110": 0.45, "O113": -1.33, "Ta121": 2.56, "N138": -1.14}, "gap_eV": {"r²SCAN+rVV10": 3.13, "HSE06-D3(BJ)": 4.08}, "dipole_e_Å": 0.48, "other_bonds_since_the_reactants": "Hf93–O113 parted"}, {"state": "the surface after the step", "is": "a minimum", "lengths_Å": {"Ta121–O113": 2.01}, "stiff_vibrations_per_cm": [1305, 2454], "bonded_neighbours_Å": {"O103": "Hf93 1.94, Hf98 2.04", "O113": "H118 1.03, Ta121 2.01, Hf97 2.21", "Ta121": "N126 1.78, N168 1.95, N153 1.98, O113 2.01"}, "bader_charges_e": {"O103": -1.31, "O113": -1.34, "Ta121": 2.55}, "gap_eV": {"r²SCAN+rVV10": 3.45, "HSE06-D3(BJ)": 4.42}, "band_edges_from_the_vacuum_eV": {"r²SCAN+rVV10": {"highest_filled": -4.94, "lowest_empty": -1.49}, "HSE06-D3(BJ)": {"highest_filled": -5.53, "lowest_empty": -1.1}}, "dipole_e_Å": 0.44, "other_bonds_since_the_reactants": "Hf93–O113 parted"}, {"state": "the leaving gas", "is": "a molecule of C₄H₁₁N", "lengths_Å": {"H110–N138": 1.02}, "bonded_neighbours_Å": {"H110": "N138 1.02", "N138": "H110 1.02, C139 1.45, C137 1.45"}, "bader_charges_e": {"H110": 0.33, "N138": -1.04}, "homo_lumo_gap_eV": {"r²SCAN+rVV10": 5.15, "HSE06-D3(BJ)": 5.58}}]}, "structures": {"about": "Positions in Å of the reacting groups and the atoms that hold them, with the vacuum along +z. The slab is periodic in its plane, so two bonded atoms may be printed a cell apart. The minima and saddles are r²SCAN+rVV10's.", "the path's start": "Hf93 6.77 7.93 15.52; Hf97 8.85 10.57 15.79; Hf98 3.75 10.58 15.79; O103 5.57 9.57 16.34; H110 6.20 10.19 16.76; O113 8.05 8.96 16.91; H118 8.11 8.64 17.82; Ta121 8.08 9.63 20.64; C122 10.60 12.56 21.47; C123 10.48 11.71 20.20; C124 10.21 12.65 19.02; C125 11.78 10.94 19.97; N126 9.37 10.81 20.34; H127 9.67 13.10 21.66; H128 11.41 13.29 21.37; H129 10.81 11.93 22.34; H130 11.04 13.34 18.86; H131 9.30 13.22 19.20; H132 10.09 12.06 18.10; H133 11.71 10.31 19.08; H134 11.99 10.30 20.83; H135 12.61 11.63 19.83; C136 5.49 12.59 20.57; C137 6.20 11.76 19.50; N138 6.36 10.35 19.84; C139 5.08 9.64 19.78; C140 5.19 8.16 19.49; H141 6.10 12.64 21.48; H142 4.52 12.18 20.83; H143 5.34 13.62 20.21; H144 7.18 12.19 19.29; H145 5.62 11.84 18.56; H146 4.47 10.10 18.98; H147 4.49 9.79 20.70; H148 5.74 7.97 18.56; H149 4.20 7.71 19.42; H150 5.71 7.61 20.28; C151 7.86 5.50 19.85; C152 8.25 6.70 20.70; N153 8.74 7.86 19.94; C154 9.93 7.58 19.14; C155 11.11 6.99 19.90; H156 7.46 4.70 20.48; H157 8.72 5.09 19.32; H158 7.12 5.76 19.10; H159 9.01 6.39 21.44; H160 7.39 7.01 21.30; H161 9.66 6.89 18.31; H162 10.23 8.51 18.66; H163 10.88 6.01 20.31; H164 11.95 6.87 19.21; H165 11.41 7.65 20.71; C166 10.16 9.23 23.49; C167 8.80 9.87 23.67; N168 7.87 9.49 22.61; C169 6.57 9.02 23.08; C170 5.70 10.12 23.69; H171 10.86 9.56 24.27; H172 10.58 9.50 22.52; H173 10.08 8.14 23.53; H174 8.91 10.97 23.71; H175 8.38 9.57 24.63; H176 6.02 8.58 22.24; H177 6.72 8.21 23.81; H178 4.76 9.70 24.05; H179 6.20 10.59 24.54; H180 5.49 10.88 22.95", "the saddle": "Hf93 6.71 8.00 15.59; Hf97 8.83 10.61 15.82; Hf98 3.80 10.55 15.80; O103 5.54 9.50 16.47; H110 5.85 9.71 17.49; O113 8.08 9.07 17.18; H118 8.70 8.34 17.28; Ta121 7.84 9.37 19.81; C122 10.35 12.21 21.23; C123 10.28 11.45 19.90; C124 10.19 12.49 18.78; C125 11.54 10.60 19.75; N126 9.10 10.62 19.84; H127 9.44 12.79 21.40; H128 11.20 12.91 21.20; H129 10.50 11.53 22.06; H130 11.06 13.16 18.79; H131 9.29 13.08 18.93; H132 10.15 12.01 17.81; H133 11.53 10.02 18.82; H134 11.63 9.91 20.59; H135 12.42 11.24 19.72; C136 5.21 12.01 20.36; C137 5.61 11.41 19.01; N138 5.95 9.98 19.00; C139 4.81 9.17 19.45; C140 5.00 7.69 19.13; H141 6.01 11.87 21.09; H142 4.30 11.56 20.76; H143 5.03 13.08 20.24; H144 6.47 11.95 18.61; H145 4.77 11.58 18.31; H146 3.90 9.53 18.96; H147 4.62 9.28 20.52; H148 5.04 7.51 18.05; H149 4.19 7.09 19.55; H150 5.95 7.29 19.52; C151 8.06 5.16 19.91; C152 8.33 6.48 20.61; N153 8.76 7.56 19.72; C154 9.96 7.25 18.97; C155 11.14 6.74 19.79; H156 7.69 4.42 20.62; H157 8.97 4.76 19.46; H158 7.33 5.29 19.11; H159 9.08 6.33 21.40; H160 7.42 6.79 21.13; H161 9.74 6.49 18.19; H162 10.28 8.15 18.44; H163 10.93 5.79 20.27; H164 11.99 6.60 19.12; H165 11.41 7.47 20.56; C166 9.41 9.12 23.12; C167 8.20 9.98 22.78; N168 7.35 9.38 21.74; C169 6.30 8.55 22.35; C170 5.22 9.33 23.10; H171 10.01 9.58 23.90; H172 10.03 8.98 22.23; H173 9.10 8.13 23.47; H174 8.52 10.96 22.43; H175 7.61 10.15 23.69; H176 5.82 7.94 21.58; H177 6.77 7.83 23.05; H178 4.45 8.64 23.44; H179 5.61 9.84 23.97; H180 4.76 10.07 22.45", "the path's end": "Hf93 6.60 8.02 15.48; Hf97 8.84 10.62 15.89; Hf98 3.88 10.53 15.77; O103 5.60 9.52 16.27; H110 6.36 10.36 18.03; O113 8.31 9.35 17.60; H118 8.46 8.39 17.47; Ta121 8.23 9.62 19.80; C122 10.62 12.55 21.32; C123 10.58 11.78 20.00; C124 10.45 12.78 18.85; C125 11.86 10.96 19.86; N126 9.42 10.92 19.95; H127 9.69 13.11 21.46; H128 11.45 13.26 21.31; H129 10.76 11.88 22.16; H130 11.30 13.46 18.81; H131 9.54 13.36 19.00; H132 10.38 12.25 17.90; H133 11.89 10.41 18.92; H134 11.94 10.25 20.69; H135 12.73 11.62 19.87; C136 5.66 12.33 20.67; C137 5.94 11.92 19.24; N138 6.23 10.47 19.04; C139 5.09 9.62 19.42; C140 5.33 8.15 19.11; H141 6.48 12.04 21.33; H142 4.73 11.90 21.06; H143 5.56 13.42 20.71; H144 6.80 12.46 18.85; H145 5.07 12.17 18.61; H146 4.18 9.96 18.91; H147 4.91 9.75 20.49; H148 5.32 7.98 18.03; H149 4.55 7.54 19.57; H150 6.29 7.77 19.46; C151 8.47 5.46 19.96; C152 8.79 6.74 20.72; N153 9.20 7.85 19.85; C154 10.38 7.55 19.05; C155 11.58 7.05 19.83; H156 8.10 4.69 20.65; H157 9.35 5.06 19.46; H158 7.72 5.64 19.19; H159 9.57 6.54 21.47; H160 7.91 7.05 21.28; H161 10.13 6.80 18.27; H162 10.65 8.46 18.50; H163 11.39 6.10 20.32; H164 12.41 6.91 19.13; H165 11.87 7.78 20.60; C166 9.49 9.46 23.25; C167 8.30 10.28 22.76; N168 7.54 9.59 21.70; C169 6.53 8.71 22.29; C170 5.40 9.41 23.06; H171 10.02 9.98 24.05; H172 10.19 9.30 22.42; H173 9.19 8.48 23.62; H174 8.64 11.23 22.38; H175 7.64 10.49 23.61; H176 6.08 8.10 21.51; H177 7.01 8.01 22.98; H178 4.65 8.67 23.34; H179 5.75 9.88 23.98; H180 4.91 10.17 22.46"}, "notes_on_the_results": {"doubts": ["Another proposed path, which might be lower, came to nothing in DFT. The path has a hump, at which no saddle was found.", "In the saddle the molecule comes within 2.1 Å of its periodic image, so the values are those of a crowded layer.", "This path's product lies 1.8 eV above the lowest that was found in r²SCAN+rVV10, so the rise to it is this path's alone, and the step's may be far lower."]}, "run_times": ["search for the step's paths with the learned potential PET-MAD and D3(BJ) (180 atoms): 10,299 s on 16 vCPUs (AMD EPYC).", "first guesses at the step's saddles with the learned potential PET-MAD and D3(BJ) (180 atoms): 1,197 s on 16 vCPUs (AMD EPYC).", "searches for saddles and their ends with a learned potential, and not DFT, 3 runs (180 atoms): 15 to 225 s each on one shared H100.", "turning groups about their bonds, with no energies: 6 s on 4 vCPUs (AMD EPYC).", "relaxations with a learned potential, and not DFT, 2 runs (164 to 180 atoms): 41 to 84 s each on one shared H100.", "checks of the proposed structures with the learned potential PET-MAD and D3(BJ), 2 runs (180 atoms): 223 to 620 s each on 8 vCPUs (AMD EPYC).", "r²SCAN+rVV10 relaxation in our DFT code, with the learned potential PET-MAD choosing the steps, 10 runs (120 to 180 atoms): 52 to 333 s each on 16 vCPUs (AMD EPYC, Intel Xeon).", "r²SCAN+rVV10 single point in our DFT code, with a search for lower electronic states, 13 runs (120 to 180 atoms): 115 to 603 s each on 16 vCPUs (AMD EPYC, Intel Xeon, Intel Xeon 6975P-C).", "r²SCAN+rVV10 relaxation of a molecule in our DFT code, with the learned potential PET-MAD choosing the steps (60 atoms): 102 s on 16 vCPUs (AMD EPYC).", "r²SCAN+rVV10 single point of a molecule in our DFT code, with a search for lower electronic states (60 atoms): 69 s on 16 vCPUs (AMD EPYC).", "r²SCAN+rVV10 search for saddles and their ends in our DFT code, with the learned potential PET-MAD choosing the steps (180 atoms): 7,888 s on 16 vCPUs (Intel Xeon).", "search for the lowest product with the learned potential PET-MAD and D3(BJ) (180 atoms): 1,342 s on 16 vCPUs (AMD EPYC).", "r²SCAN+rVV10 relaxation of a molecule in our DFT code, with the learned potential PET-MAD choosing the steps, 2 runs (16 atoms): 21 to 40 s each on 8 vCPUs (AMD EPYC).", "r²SCAN+rVV10 single point of a molecule in our DFT code, with a search for lower electronic states, 2 runs (16 atoms): 25 to 60 s each on 8 vCPUs (AMD EPYC, AMD EPYC 9755).", "rev-vdW-DF2 single point in our DFT code, with a search for lower electronic states, 2 runs (120 to 164 atoms): 69 to 74 s each on 16 vCPUs (AMD EPYC).", "RPBE single point in our DFT code, with a search for lower electronic states, 2 runs (120 to 164 atoms): 59 to 79 s each on 16 vCPUs (AMD EPYC, Intel Xeon 6975P-C).", "HSE06-D3(BJ) single point in our DFT code, with a search for lower electronic states (164 atoms): 23 s on one H100.", "ωB97M-V single point in our DFT code, with a search for lower electronic states (164 atoms): 2,311 s on 16 vCPUs (Intel Xeon).", "rev-vdW-DF2 single point of a molecule in our DFT code, with a search for lower electronic states (60 atoms): 58 s on 16 vCPUs (AMD EPYC).", "RPBE single point of a molecule in our DFT code, with a search for lower electronic states (60 atoms): 29 s on 16 vCPUs (AMD EPYC).", "HSE06-D3(BJ) single point of a molecule in our DFT code, with a search for lower electronic states (60 atoms): 14 s on one H200.", "ωB97M-V single point of a molecule in our DFT code, with a search for lower electronic states (60 atoms): 56 s on one H200.", "rev-vdW-DF2 single point of a molecule in our DFT code, with a search for lower electronic states (16 atoms): 26 s on 8 vCPUs (AMD EPYC).", "RPBE single point of a molecule in our DFT code, with a search for lower electronic states (16 atoms): 16 s on 8 vCPUs (AMD EPYC).", "HSE06-D3(BJ) single point of a molecule in our DFT code, with a search for lower electronic states (16 atoms): 31 s on 8 vCPUs (AMD EPYC).", "ωB97M-V single point of a molecule in our DFT code, with a search for lower electronic states (16 atoms): 71 s on 8 vCPUs (AMD EPYC).", "HSE06-D3(BJ) single point in our DFT code, with a search for lower electronic states (120 atoms): 19 s on one H200.", "ωB97M-V single point in our DFT code, with a search for lower electronic states (120 atoms): 53 s on one H200.", "rev-vdW-DF2 single points on 4 structures in our DFT code, with a search for lower electronic states (180 atoms): 384 s on 16 vCPUs (Intel Xeon).", "RPBE single points on 4 structures in our DFT code, with a search for lower electronic states (180 atoms): 367 s on 16 vCPUs (Intel Xeon).", "HSE06-D3(BJ) single points on 4 structures in our DFT code, with a search for lower electronic states (180 atoms): 2,719 s on 16 vCPUs (Intel Xeon).", "ωB97M-V single points on 4 structures in our DFT code, with a search for lower electronic states (180 atoms): 18,789 s on 16 vCPUs (Intel Xeon).", "r²SCAN+rVV10 force constants by finite differences in our DFT code, 6 runs (60 to 180 atoms): 590 to 2,884 s each on 16 vCPUs (AMD EPYC, AMD EPYC 9755, Intel Xeon, Intel Xeon Platinum 8488C).", "r²SCAN+rVV10 force constants by finite differences in our DFT code (16 atoms): 218 s on 8 vCPUs (AMD EPYC)."]}